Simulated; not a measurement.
{"formula": "C8H10FN3O5", "space_group": "P2_1", "property": "relaxed structure and formation energy", "method": {"name": "r²SCAN+rVV10", "program": "dft", "known_error": "On molecular and organic crystals with hydrogen in our tests, none with a Hubbard U, it put 14 formation energies 0.1 eV per atom below their measured enthalpies, and made volumes 5% too small, on average. Its competing phases and elements may have used any of our builds. Put on one zero, their energies agreed within 0.13 meV per atom in nine of ten, but about one magnetic run in fifty ended in another state."}, "notes": ["The hull is built from a list of measured and predicted phases of these elements, in the same method. Most of those were relaxed by a learned potential and then loosely by DFT, which in a few left the potential's cell as it was.", "The formation energy leaves out zero-point energy, which matters with so much hydrogen, and in our tests those of compounds rich in N–H bonds lay 0.06 to 0.19 eV per atom below their measured enthalpies.", "The cohesive energy is relative to free atoms, and not to free molecules.", "An organic compound can lie far above the hull and still keep, since its bonds change only over high barriers.", "The groups are judged by their atoms' distances, and leave out bonds to metals.", "A label such as C1 counts that element's sites, in the structure's order.", "The formation energy is relative to graphite, H₂ molecules, O₂ molecules, N₂ molecules and F₂ molecules.", "Our list of phases has no other structure of this formula, so none was compared.", "In a crystal of molecules, the gap in r²SCAN+rVV10 was typically 35 to 45% narrower than by G₀W₀ in our tests."], "values": {"formation_energy_eV_per_atom": -0.468, "energy_above_hull_meV_per_atom": 286, "cohesive_energy_eV_per_atom": 4.71, "band_gap_eV": 3.34, "gap_is_direct": false, "least_direct_gap_eV": 3.36, "density_g_per_cm3": 1.74, "volume_Å3_per_atom": 8.75, "magnetic_order": "none", "covalent_groups_of_non_metals_per_formula_unit": {"C8H10FN3O5": 1}, "dimensions_of_bonding": 0, "is_polar": true, "nearest_neighbours_Å": {"H–O": 0.97, "H–N": 1.03, "C–H": 1.08, "C–O": 1.22, "C–N": 1.28, "N–N": 1.34, "C–F": 1.39}, "neighbours": {"C1 and C8": "1 H at 1.09 Å, 1 O at 1.41 to 1.45 Å and 2 C at 1.51 to 1.53 Å", "C2": "1 O at 1.23 Å and 2 N at 1.37 and 1.39 Å", "C3": "1 H at 1.09 Å, 1 F at 1.39 Å and 2 C at 1.52 and 1.53 Å", "C4": "1 O at 1.22 Å, 1 N at 1.38 Å and 1 C at 1.46 Å", "C5": "1 H at 1.08 Å, 1 N at 1.28 Å and 1 C at 1.46 Å (N–C–C 123°)", "C6": "2 H at 1.09 and 1.10 Å (109° apart), 1 O at 1.42 Å and 1 C at 1.51 Å (O–C–C 112°)", "C7": "1 H at 1.09 Å, 1 O at 1.40 Å, 1 N at 1.47 Å and 1 C at 1.53 Å", "H1": "1 N at 1.03 Å, facing 1 O at 1.83 Å (N–H···O 172°)", "H2, H3, H4, H6, H7, H9 and H10": "1 C at 1.08 to 1.10 Å", "H5": "1 O at 0.99 Å, facing 1 O at 1.69 Å (O–H···O 169°)", "H8": "1 O at 0.97 Å, facing 1 O at 1.85 Å (O–H···O 156°)", "O1 and O5": "1 H at 0.97 to 0.99 Å and 1 C at 1.41 to 1.42 Å", "O2 and O3": "1 C at 1.22 to 1.23 Å", "O4": "2 C at 1.40 and 1.45 Å (112° apart)", "N1": "1 H at 1.03 Å and 2 C at 1.37 and 1.38 Å (C–N–C 125°)", "N2": "1 C at 1.28 Å and 1 N at 1.34 Å (C–N–N 119°)", "N3": "1 N at 1.34 Å and 2 C at 1.39 and 1.47 Å", "F": "1 C at 1.39 Å"}, "lowest_mixture_of_other_formulas": [{"formula": "NH4HCO3", "space_group": "Pccn", "share_of_atoms": 0.463, "formation_energy_eV_per_atom": -0.965, "structure_is_from": "the Materials Project"}, {"formula": "C", "share_of_atoms": 0.204}, {"formula": "C3H3O3N3", "space_group": "C2/c", "share_of_atoms": 0.185, "formation_energy_eV_per_atom": -0.711, "structure_is_from": "the Materials Project"}, {"formula": "NH4HF2", "space_group": "Pmna", "share_of_atoms": 0.148, "formation_energy_eV_per_atom": -1.183, "structure_is_from": "the Materials Project"}], "energy_above_that_mixture_meV_per_atom": 286}, "structure": {"cell": {"a": 4.734, "b": 10.743, "c": 9.391, "beta": 98.61}, "sites": [["C", "2a", 0.1122, 0, 0.366], ["C", "2a", 0.1643, 0.028, 0.8904], ["C", "2a", 0.1967, 0.0948, 0.2604], ["C", "2a", 0.2517, 0.402, 0.2016], ["C", "2a", 0.253, 0.3647, 0.0524], ["C", "2a", 0.243, 0.772, 0.3858], ["C", "2a", 0.3382, 0.0184, 0.1527], ["C", "2a", 0.3478, 0.9024, 0.3667], ["H", "2a", 0.0075, 0.5065, 0.323], ["H", "2a", 0.0949, 0.4599, 0.6777], ["H", "2a", 0.0564, 0.7538, 0.3042], ["H", "2a", 0.179, 0.7641, 0.4923], ["H", "2a", 0.2624, 0.1002, 0.5341], ["H", "2a", 0.3503, 0.1617, 0.3152], ["H", "2a", 0.4139, 0.3001, 0.0266], ["H", "2a", 0.4996, 0.175, 0.7206], ["H", "2a", 0.5086, 0.0687, 0.1117], ["H", "2a", 0.4726, 0.424, 0.5493], ["O", "2a", 0.0888, 0.0511, 0.5019], ["O", "2a", 0.3517, 0.1028, 0.8725], ["O", "2a", 0.4255, 0.3667, 0.3028], ["O", "2a", 0.4462, 0.9118, 0.2277], ["O", "2a", 0.4578, 0.681, 0.3773], ["N", "2a", 0.0304, 0.4817, 0.2191], ["N", "2a", 0.0685, 0.403, 0.9472], ["N", "2a", 0.1351, 0.9826, 0.0256], ["F", "2a", 0.0353, 0.6632, 0.8074]], "relaxed_in": "r²SCAN+rVV10", "before_relaxation": {"source": "a measured one from the Crystallography Open Database", "space_group": "P2_1", "cell": {"a": 4.93, "b": 10.993, "c": 9.436, "beta": 98.62}, "sites": [["C", "2a", 0.1187, 0, 0.3712], ["C", "2a", 0.1635, 0.03, 0.8963], ["C", "2a", 0.1884, 0.095, 0.2661], ["C", "2a", 0.2346, 0.4054, 0.1943], ["C", "2a", 0.2367, 0.3701, 0.0448], ["C", "2a", 0.2621, 0.778, 0.3844], ["C", "2a", 0.3291, 0.0245, 0.157], ["C", "2a", 0.3511, 0.9077, 0.3685], ["H", "2a", 0.001, 0.5076, 0.2963], ["H", "2a", 0.0563, 0.4616, 0.6673], ["H", "2a", 0.1085, 0.7601, 0.3104], ["H", "2a", 0.2001, 0.7683, 0.4766], ["H", "2a", 0.232, 0.0936, 0.527], ["H", "2a", 0.3192, 0.153, 0.3169], ["H", "2a", 0.373, 0.3171, 0.0245], ["H", "2a", 0.464, 0.1926, 0.7022], ["H", "2a", 0.4749, 0.0745, 0.127], ["H", "2a", 0.498, 0.4269, 0.5548], ["O", "2a", 0.1008, 0.0475, 0.5086], ["O", "2a", 0.342, 0.1022, 0.8762], ["O", "2a", 0.4008, 0.3691, 0.2937], ["O", "2a", 0.4447, 0.9214, 0.231], ["O", "2a", 0.476, 0.6937, 0.3742], ["N", "2a", 0.0247, 0.4837, 0.2122], ["N", "2a", 0.0605, 0.4083, 0.9404], ["N", "2a", 0.1366, 0.9873, 0.0309], ["F", "2a", 0.0412, 0.6582, 0.8]]}}, "measured": ["Measured at an unlisted temperature: a = 4.930 Å, b = 10.993 Å, c = 9.436 Å and β = 98.62° (Seela et al., Acta Crystallographica C, 2004; COD 2014578). The relaxed volume is 6.6% smaller. In the measured cell, the relaxed fractional coordinates put every atom but H within 0.15 Å of its measured place, and every H within 0.28 Å. A measured place of H is often rough, above all where it was found with X-rays, which hardly see H and put it too near the atom that it is bonded to."], "notes_on_the_results": {"notes": ["DFT reaches this structure both by itself and after a learned potential has taken the relaxation's first steps. No distortion of lower symmetry was looked for, except any that an order of spins or orbitals brings, so the crystal may be unstable against one.", "Its volume ends 7% smaller than in the measured structure from which it began. The calculation leaves out thermal and zero-point expansion.", "The strongest bonds, judged by their lengths, form separate C₈H₁₀O₅N₃F groups, and the shortest contact between those is H–O at 1.69 Å. Between atoms other than H it is O–O at 2.67 Å.", "No moments survive from a start with parallel spins.", "The band gap is indirect, from the zone-boundary point k = (0.5, 0, −0.5) to the zone-boundary point k = (0.5, 0, 0). The least direct gap lies at the zone-boundary point k = (0.5, 0, −0.5). Here k is in the reciprocal axes of the conventional cell."]}, "run_times": {"relaxation_and_ground_state": ["The learned potential PET-MAD, first guess at the structure, which DFT may not use (54 atoms): 28 s on 4 vCPUs (AMD EPYC).", "r²SCAN+rVV10 single point, 2 runs (54 atoms, 20 k-points, spin-polarised): 15 s each on 16 vCPUs.", "r²SCAN+rVV10 relaxation, 3 runs (54 atoms): from 15 s (84 k-points, 2 steps) to 24 s (20 k-points, 14 steps) on 16 vCPUs (AMD EPYC), summing to 59 s.", "r²SCAN+rVV10 single point with band energies, 3 runs (54 atoms, 24 k-points): from 9 s (bands at 17 k-points) to 19 s (bands at 81 k-points) on 16 vCPUs (AMD EPYC), summing to 42 s.", "Together these used 37 vCPU-minutes."]}}